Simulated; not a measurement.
{"formula": "CoP2O7", "space_group": "P-1", "property": "Bader charges", "method": {"name": "r²SCAN+U (U = 2.3 eV on Co), with Bader's analysis of the density", "program": "our DFT code", "known_error": "In our tests on over 100 crystals, our DFT code's and VASP's mean charges of an element differed by 0.01 e in the median, and by about 0.3 e at most, in perchlorates, where our DFT code's match a calculation with all the electrons."}, "notes": ["Sites are numbered by element in the order of the structure's list, and are given only where an element's atoms differ by 0.05 e or more.", "A Bader charge is not an oxidation state: in a salt it's usually smaller, and in an alloy it also counts how the atoms share the space.", "Our own script averages the atoms' charges, and gives any maximum of the density on a bond between two like atoms of a non-metal or metalloid to those atoms.", "The remaining notes are on the crystal's structure and ground state.", "In our tests on oxides, the gap in r²SCAN with a U missed measured ones by 0.5 eV on average, and was about as often too wide as too narrow.", "r²SCAN+U can choose the wrong magnetic order, or give one to a crystal that really has none."], "values": {"mean_charges_e": {"Co": 1.83, "P": 3.88, "O": -1.37}, "charges_of_unlike_sites_e": {"O1": -1.33, "O2": -1.37, "O3": -1.58, "O4": -1.32, "O5": -1.33, "O6": -1.32, "O7": -1.34}, "mean_basin_volumes_Å3": {"Co": 6.5, "P": 2.8, "O": 14.0}}, "structure": {"cell": {"a": 4.607, "b": 6.686, "c": 7.665, "alpha": 91.28, "beta": 92.78, "gamma": 105.55}, "sites": [["Co", "1a", 0, 0, 0], ["Co", "1h", 0.5, 0.5, 0.5], ["P", "2i", 0.0268, 0.6381, 0.2622], ["P", "2i", 0.3902, 0.7577, 0.81], ["O", "2i", 0.142, 0.3323, 0.5771], ["O", "2i", 0.1395, 0.8312, 0.1598], ["O", "2i", 0.1934, 0.5351, 0.8647], ["O", "2i", 0.2, 0.9126, 0.8205], ["O", "2i", 0.3022, 0.5563, 0.302], ["O", "2i", 0.3409, 0.21, 0.0575], ["O", "2i", 0.4559, 0.7412, 0.6183]], "relaxed_in": "r²SCAN+U (U = 2.3 eV on Co)", "starting_structure": "a calculated one from the Open Quantum Materials Database"}, "ground_state": {"method": "r²SCAN+U", "program": "our DFT code", "energy_above_hull_meV_per_atom": 112, "magnetic_order": "antiferromagnetic"}, "notes_on_the_results": {"notes": ["The basins leave out 3% of the cell, where the density is under 0.001 electrons per bohr³."]}, "run_times": {"this_property": ["Our DFT code, r²SCAN+U single point with Bader charges (40 atoms, 96 k-points, spin-polarised): 2.4 min on 16 vCPUs (AMD EPYC)."]}}